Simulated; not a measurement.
{"formula": "KCu2H3P2O8F2", "space_group": "C2/m", "property": "infrared spectrum", "method": {"name": "PBEsol+U (U = 7 eV on Cu), from the harmonic vibrations at Γ and the Born charges", "program": "dft", "known_error": "In our tests of r²SCAN on 200 measured infrared and Raman lines of 41 crystals, half of the frequencies were within 1.6% and nine in ten within 7%, soft ones worst, but no intensity was compared with a measurement; none of those tests was in PBEsol+U."}, "notes": ["By symmetry, the optical modes are 13Ag + 8Bg, seen in Raman spectra alone; and 12Au + 18Bu, seen in infrared spectra alone.", "The lines are at their harmonic, transverse frequencies, and a negative one is imaginary. Stability away from Γ wasn't calculated. Only some are described one by one, mostly the strongest. Intensities are areas, averaged over directions and for a mole of the formula as it's written. A relative one has the largest as 100, and is null where symmetry forbids the line. Brackets give the direction of the field that is absorbed. Only the main shares of the kinetic energy are given. A line with no motion named may still stretch bonds.", "The remaining notes are on the crystal's structure and ground state.", "r²SCAN can choose the wrong magnetic order, or give one to a crystal that really has none."], "caution": "Some of these results are doubtful; see the notes after them.", "structure": {"cell": {"a": 9.084, "b": 6.35, "c": 7.827, "beta": 118.35}, "sites": [["K", "2a", 0, 0, 0], ["Cu", "4f", 0.25, 0.25, 0.5], ["H", "2c", 0, 0, 0.5], ["H", "4i", 0.1974, 0, 0.7076], ["P", "4i", 0.4352, 0, 0.2389], ["O", "4i", 0.151, 0, 0.5678], ["O", "4i", 0.3133, 0, 0.3176], ["O", "8j", 0.0357, 0.2988, 0.2717], ["F", "4i", 0.3179, 0, 0.0075]], "relaxed_in": "r²SCAN", "starting_structure": "a calculated one from the Materials Project"}, "values": {"infrared_active_lines": 30, "strongest_line_cm-1": null, "as_calculated_for_the_unstable_structure": {"strongest_line_cm-1": 822, "its_intensity_km_per_mol": 3437, "total_intensity_km_per_mol": 15534, "highest_polar_longitudinal_frequency_cm-1": 3607, "lines": [{"frequency_cm-1": -199, "symmetry": "Bu (⊥ b)", "relative_intensity": 79, "raman_active": false, "kinetic_energy": "Cu 54%, H 30%"}, {"frequency_cm-1": 534, "symmetry": "Bu (⊥ b)", "relative_intensity": 13, "raman_active": false, "kinetic_energy": "O 76%"}, {"frequency_cm-1": 618, "symmetry": "Bu (⊥ b)", "relative_intensity": 35, "raman_active": false, "kinetic_energy": "H 66%, O 15%"}, {"frequency_cm-1": 705, "symmetry": "Bu (⊥ b)", "relative_intensity": 31, "raman_active": false, "kinetic_energy": "F 48%, P 35%"}, {"frequency_cm-1": 822, "symmetry": "Bu (⊥ b)", "relative_intensity": 100, "raman_active": false, "kinetic_energy": "H 72%"}, {"frequency_cm-1": 972, "symmetry": "Bu (⊥ b)", "relative_intensity": 12, "raman_active": false, "kinetic_energy": "O 91%"}, {"frequency_cm-1": 1072, "symmetry": "Au (∥ b)", "relative_intensity": 48, "raman_active": false, "kinetic_energy": "O 57%, P 42%"}, {"frequency_cm-1": 1119, "symmetry": "Bu (⊥ b)", "relative_intensity": 48, "raman_active": false, "kinetic_energy": "O 55%, P 45%"}, {"frequency_cm-1": 3596, "symmetry": "Bu (⊥ b)", "relative_intensity": 25, "raman_active": false, "kinetic_energy": "H 94%", "motion": "stretches O–H"}, {"frequency_cm-1": 3600, "symmetry": "Ag", "relative_intensity": null, "raman_active": true, "kinetic_energy": "H 94%", "motion": "stretches O–H"}], "all_absorbing_lines_cm-1": [-199, 67, 106, 115, 126, 134, 144, 148, 178, 192, 218, 250, 256, 297, 384, 408, 418, 490, 534, 569, 618, 705, 785, 822, 972, 1072, 1119, 1274, 1633, 3596], "their_relative_intensities": [79, 0, 0, 1, 1, 4, 1, 0, 3, 6, 10, 1, 0, 7, 6, 2, 1, 3, 13, 3, 35, 31, 7, 100, 12, 48, 48, 1, 3, 25]}}, "ground_state": {"method": "r²SCAN", "program": "dft", "energy_above_hull_meV_per_atom": 5, "magnetic_order": "antiferromagnetic"}, "notes_on_the_results": {"notes": ["Perturbation theory here doesn't take r²SCAN with spin, so the crystal was relaxed again in PBEsol+U, with a U of 7 eV on Cu. These results are for that crystal, and the structure that is given is the one from which it began. The new cell is 0.1% smaller, and its gap on the k-mesh is 2.18 eV.", "No line or strength counts as a value, since the structure is unstable.", "The Born charges, as means over directions and each element's atoms, are 1.27 for K, 2.00 for Cu, 0.65 for H, 3.46 for P, −1.48 for O and −1.13 for F.", "An imaginary frequency means that in PBEsol+U the crystal would distort along that vibration. Moving the atoms along the vibration at 199i cm⁻¹ would lower the space group to Cm.", "A proton lies in a short hydrogen bond, which harmonic vibrations describe poorly.", "The remaining notes are on the crystal's structure and ground state.", "Without a U, the gap in r²SCAN of a compound with moments on an open d shell can be several times too narrow."]}, "run_times": {"this_property": ["PBEsol+U single point, 4 runs (18 atoms, spin-polarised): from 24 s (36 k-points, light settings) to 44 s (48 k-points) on 4 vCPUs, summing to 2.1 min.", "PBEsol+U single point (18 atoms, 192 k-points, spin-polarised): 39 s on 16 vCPUs (AMD EPYC).", "PBEsol+U search for the lowest filling of the orbitals, 2 runs (18 atoms, 16 k-points, spin-polarised, light settings): 12 to 13 s each on 4 vCPUs (Intel Xeon).", "PBEsol+U relaxation (18 atoms, 48 k-points, spin-polarised, 6 steps): 62 s on 16 vCPUs (AMD EPYC).", "PBEsol+U single point with band energies, 3 runs (18 atoms, 192 k-points, spin-polarised): from 28 s (bands at 34 k-points) to 55 s (bands at 189 k-points) on 16 vCPUs, summing to 2.3 min.", "PBEsol+U DFPT Γ-point phonons, permittivity and Born charges with their ground state (18 atoms, 75 k-points, 144-point k-mesh for the field's response in a reduced basis, spin-polarised): 21 min on 16 vCPUs (AMD EPYC).", "Together these used 6.8 vCPU-hours."]}}